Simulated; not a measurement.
{"formula": "AmTl9Po6", "space_group": "I4/m", "property": "electric field gradients and quadrupole couplings", "method": {"name": "r²SCAN+rVV10", "program": "dft", "known_error": "In our tests on 74 crystals, none a known magnet or with a U, 83 quadrupole couplings lay typically 10% from the measured ones, but small ones can be far off, and in four salts with nearly degenerate d orbitals Fe's Mössbauer splittings were mostly 1.6 to 3 times too large."}, "notes": ["The gradients are for atoms at rest. Vzz is the tensor's principal value of largest size. A site's number counts its element's sites in the structure's order.", "Spin–orbit coupling is left out, which can move the gradients at and beside Am, Tl and Po. In our tests it moved some heavy elements' by next to nothing, and Bi's in Bi₂Se₃ by over half.", "The gradients are those of the magnetic state, whose order, uneven filling of the orbitals or slight distortion can give a site a gradient or an asymmetry that the structure's symmetry forbids. Where it makes a site's atoms differ, the largest is given.", "The remaining notes are on the crystal's structure and ground state.", "Nearly all the compounds of Am and Po from which the hull is built are copies of like elements' compounds, so a missing competing phase is likelier than usual.", "A partly filled 5f shell has several states in r²SCAN, and a calculation can end in one that is up to 0.1 eV per atom above the lowest, with another gap and another ranking of the magnetic orders. In our tests, r²SCAN's volumes for metals with moments on americium ran from 4 to 15% too large. In our tests against measurement, r²SCAN bound trivalent americium too weakly, by about 0.8 eV for each Am atom, and tetravalent by 0.4. So it can make americium divalent where it really isn't.", "The ground state's moments on americium are the spins alone, without the orbital moments that spin–orbit coupling brings. In trivalent americium, the usual kind, the orbital moment cancels the spin, so americium may really have no moment.", "DFT can miss strong correlation in the 5f bands of americium, so the real states at the Fermi level may be quite different.", "r²SCAN+rVV10 can give a metal moments that are too large, or that the real one lacks, and can choose the wrong order."], "caution": "Some of these results are doubtful; see the notes after them.", "values": {"sites": {"Am": {"Vzz_1e21_V_per_m2": null}, "Tl1": {"Vzz_1e21_V_per_m2": -2.47, "asymmetry": 0.0}, "Tl2": {"Vzz_1e21_V_per_m2": -10.3, "asymmetry": 0.51}, "Po1": {"Vzz_1e21_V_per_m2": -7.81, "asymmetry": 0.0, "Vzz_axis": "along c (along its bonds to Am and Tl)"}, "Po2": {"Vzz_1e21_V_per_m2": -21.3, "asymmetry": 0.29, "Vzz_axis": "at right angles to c (towards a neighbouring Am)"}}}, "structure": {"cell": {"a": 9.022, "c": 13.328}, "sites": [["Am", "2a", 0, 0, 0], ["Tl", "2b", 0, 0, 0.5], ["Tl", "16i", 0.1414, 0.3479, 0.339], ["Po", "4e", 0, 0, 0.2428], ["Po", "8h", 0.153, 0.3337, 0]], "relaxed_in": "r²SCAN+rVV10", "starting_structure": "a guess, made by putting other elements into another crystal's structure, with its cell estimated from like compounds, by learned potentials and a fit to DFT's volumes"}, "ground_state": {"method": "r²SCAN+rVV10", "program": "dft", "energy_above_hull_meV_per_atom": 0, "magnetic_order": "ferromagnetic", "kind_of_order_is_decided_in_this_method": false}, "notes_on_the_results": {"notes": ["In 10²¹ V/m², Vzz comes out as +1.25 (asymmetry 0.00) at Am. That isn't given as a value, since the f shell may be partly filled, and this calculation can't be relied on for which of its orbitals are filled.", "By Löwdin's projections, Po1's p orbital along the axis of Vzz holds 1.42 electrons, and the two across it 1.40 each on average; Po2's p orbital along the axis of Vzz holds 1.45 electrons, and the two across it 1.37 each on average. These counts move charge from anions to cations, so they compare only between sites with like neighbours, and to about 0.03 electron. In our tests an imbalance of under 0.2 electron followed the gradient poorly.", "At Tl1 and Tl2, a coarser mesh of k-points may change the gradient by up to a quarter, or by 0.04 × 10²¹ V/m² where it is small.", "We haven't compared a gradient at Tl1, Tl2, Po1 and Po2 with measurement, so the known error doesn't cover it.", "The remaining notes are on the crystal's structure and ground state.", "The magnetic order is undecided, since the lowest states are too close to rank with confidence.", "Spin–orbit coupling takes the ground state's density of states at the Fermi level from 0.37 to 0.53 per eV per atom. So large a change may come from a sharp peak, and is then unreliable."]}, "run_times": {"this_property": ["r²SCAN+rVV10 single point with electric field gradients, 2 runs (16 atoms, spin-polarised): 64 s (200 k-points) and 2.8 min (7×7×7 k-mesh) on 16 vCPUs.", "r²SCAN+rVV10 single point (16 atoms, 6×6×6 k-mesh, spin-polarised): 6.9 min on 16 vCPUs (Intel Xeon).", "Together these used 2.9 vCPU-hours."]}}